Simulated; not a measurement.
{"formula": "LiBeN", "space_group": "P2_1/c", "property": "point defect", "of": {"defect": "N vacancy"}, "method": {"name": "r²SCAN supercell at one k-point, searched from several starting structures in PBEsol, corrected for its size, and set against HSE06's band edges", "program": "VASP 6.6.1, with our DFT code for the band edges and the permittivity, and pydefect 0.10.1 for the correction", "known_error": "Seven anion vacancies' levels were 0.6 eV from measured ones on average; formation energies were 0.5 eV off for Schottky and Frenkel pairs, nearly all in halides, and a like calculation of neutral oxygen vacancies was 0.8 eV off."}, "notes": ["Charges from +3 to −1 were calculated, in a supercell of 96 atoms whose images lie 9.8 Å apart. There, at one mean-value k-point, away from Γ, VASP relaxed eleven defect structures with PBEsol, and then, with r²SCAN, the best at each charge that the defect held. A relaxation stops, often at its first step in the second functional, once it is predicted to gain under 4 meV more in the first or 8 meV in the second, and that gain is counted. One that runs out of steps may have up to 50 meV left. The size correction (after Kumagai and Oba) uses a static permittivity of 7.2 to 10.4 by axis.", "Aligned by the mean electrostatic potential, HSE06's valence-band top lies 0.66 eV below r²SCAN's, and its conduction-band bottom 0.01 eV below r²SCAN's, whose gap is 3.25 eV with the supercell's settings. Unless it is said below, a deep level stays put while those edges move, so its depth changes by that edge's shift.", "The remaining notes are on the crystal's structure and ground state.", "The gap in r²SCAN is typically 20 to 30% too narrow, by our tests."], "caution": "Some of these results are doubtful; see the notes after them.", "structure": {"cell": {"a": 4.518, "b": 4.722, "c": 5.777, "beta": 125.09}, "sites": [["Li", "4e", 0.1763, 0.042, 0.4119], ["Be", "4e", 0.4189, 0.6073, 0.6071], ["N", "4e", 0.3482, 0.6958, 0.3001]], "relaxed_in": "r²SCAN", "starting_structure": "a measured one from the Crystallography Open Database"}, "values": {"host_band_gap_eV": 3.9, "stable_charges": [3, 2, 1, 0, -1], "transition_levels": [{"charges": "+3/+2", "above_valence_band_eV": 0.22, "below_conduction_band_eV": 3.68}, {"charges": "+2/+1", "above_valence_band_eV": 0.93, "below_conduction_band_eV": 2.97}, {"charges": "+1/0", "above_valence_band_eV": 3.2, "below_conduction_band_eV": 0.7}, {"charges": "0/-1", "above_valence_band_eV": 3.9, "below_conduction_band_eV": 0.0}], "formation_energy_with_fermi_level_at_valence_band_top_eV": {"+3": -2.1, "+2": -1.88, "+1": -0.95, "0": 2.25, "-1": 6.14}, "formation_energy_with_fermi_level_in_mid_gap_eV": 1.0, "growth_for_these_energies": {"favours_the_defect": "most", "chemical_potentials_from_elements_at_0_K_eV": {"N": -2.89}, "in_equilibrium_with": ["elemental Li", "solid Be₃N₂ from the Materials Project"]}, "opposite_growth": {"chemical_potentials_from_elements_at_0_K_eV": {"N": -1.03}, "in_equilibrium_with": ["N₂ gas at 1000 K and 1 bar"], "adds_to_formation_energy_eV": 1.86}, "unpaired_electrons": {"+3": 0, "+2": 1, "+1": 0, "0": 1, "-1": 0}, "capture_of_a_carrier": {"charge_before": 2, "captures": "electron", "zero_phonon_line_eV": 2.97, "relaxation_energy_eV": 0.81, "mean_phonon_energy_meV": 88, "huang_rhys_factor": 9.2, "classical_barrier_to_nonradiative_capture_eV": 1.44, "emission_peak_if_radiative_eV": 2.16, "emission_width_at_300_K_eV": 0.65}}, "ground_state": {"method": "r²SCAN", "program": "our DFT code", "energy_above_hull_meV_per_atom": 0, "magnetic_order": "none"}, "notes_on_the_results": {"notes": ["At a charge of +3, its 3 nearest Be (at first 1.62 to 1.67 Å away) move about 0.35 Å outwards. At a charge of +2, with one unpaired electron and 60% of the atoms' spin on one Be and five N, its 3 nearest Be (at first 1.62 to 1.67 Å away) move about 0.2 Å outwards. At a charge of +1, its 3 nearest Be (at first 1.62 to 1.67 Å away) move about 0.05 Å outwards. At a charge of 0, with one unpaired electron and 31% of the atoms' spin on two Be, its 3 nearest Be (at first 1.62 to 1.67 Å away) move by under 0.05 Å on average. At a charge of −1, its 3 nearest Be (at first 1.62 to 1.67 Å away) move by up to 0.1 Å outwards and 0.1 Å inwards.", "At a charge of +2 the defect can capture an electron from the conduction-band bottom, which frees 2.97 eV. The atoms then move, by 1.1 amu^½ Å in mass-weighted distance, and give 0.81 eV to phonons, so the emission peaks at 2.16 eV. Of that relaxation, 0.26 eV is the correction for the cell's size, mostly for the ions' polarisation beyond it. The motion and its forces are only those within the cell. By the forces that set off that motion, the phonons' mean energy is 88 meV, and so the Huang–Rhys factor is 9.2. That makes the band 0.63 eV wide at half its height in the cold, and 0.65 eV at 300 K. The two states' parabolas cross 1.4 eV up, which is the classical barrier to capture without light. Any error in HSE06's gap passes into these energies. Stiff modes rule the phonons' mean energy, so the Huang–Rhys factor is a lower bound. In our tests in GaN, this method's emission peaks were 0.15 to 0.9 eV too low.", "That near the valence-band top, and at so high a charge, (+3/+2) may not lie in the gap at all, given the error of the correction for the cell's size.", "N₂ is taken as no richer than at 1000 K and 1 bar, and all else is at 0 K. With the Fermi level less than 0.95 eV above the valence-band top its energy is below zero, so it would form until it had pushed the Fermi level back.", "The size correction reaches 1.9 eV, so the energy at a charge of +3 is less sure. The level (+3/+2) lies inside r²SCAN's own valence band, and would leave the gap if it moved with that edge to HSE06's. The level (0/−1) lies so near the conduction-band bottom that the charge −1 may not be stable. HSE06 often makes so wide a gap too narrow, by a few tenths of an eV or, in the widest, by over 2 eV, so levels may lie further from one edge or both than is given, and one just inside the true gap may be missed. The edges' error also passes into the formation energies of charged states, and of those with a shallow or localised carrier.", "The remaining notes are on the crystal's structure and ground state.", "Only estimates put some other structures of this formula higher, so one may still be lower. They rest partly on a stored DFT result in our DFT code's r²SCAN+rVV10, shifted by a fit to the scale of our DFT code's r²SCAN, and partly on structures that a learned potential relaxed, and DFT didn't."]}, "run_times": {"this_property": ["Our DFT code, r²SCAN single point (12 atoms, 90 k-points): 7 s on 4 vCPUs (AMD EPYC).", "Our DFT code, HSE06 single point with band energies (12 atoms, 48 k-points, bands at 1 k-point): 16 s on 16 vCPUs (AMD EPYC).", "Our DFT code, r²SCAN single point with band energies (12 atoms, 180 k-points, bands at 4 k-points): 7 s on 4 vCPUs (AMD EPYC).", "Our DFT code, r²SCAN DFPT Γ-point phonons, permittivity and Born charges with their ground state (12 atoms, 90 k-points, further k-points of its own for the field's response): 19 s on 16 vCPUs (AMD EPYC).", "pydefect, finite-size charge corrections, 14 runs: 2 to 3 s each on 4 vCPUs (AMD EPYC), summing to 35 s.", "Its runs, timed or not, include those on the perfect crystal, and any on an element, but not those behind its hull of competing phases."]}}